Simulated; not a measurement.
{"title": "Selective deposition: a molecule's loss from a full layer of Si(nPr)Cl₃ [trichloro(propyl)silane] on amorphous HfO₂ with 6.7 OH per nm², by heat", "notation": "A star marks what is bound to the surface. Where an atom or a bond is called the face's, it may be the layer's.", "scope": "Only a few sorts of loss were searched, and “the by-product” is whatever leaves the layer. The molecule's going back as it came isn't among them. A step that takes a proton of the face's was tried only for a molecule with one nearby. No other isomer of what leaves was searched.", "series": [{"series": "Selective deposition: a molecule's loss from a layer of Si(nPr)Cl₃ [trichloro(propyl)silane] on each surface, by heat", "what_changes": "the surface"}, {"series": "Selective deposition: a molecule's loss from a layer of each inhibitor on amorphous HfO₂ with 6.7 OH per nm², by heat", "what_changes": "the inhibitor"}], "method": {"slab": "The slab was cut from a glass that the learned potential PET-MAD-S 1.6 quenched from the melt, and that r²SCAN+rVV10 relaxed to zero stress. Its lower part is held, and carries three split water molecules. That potential placed the water, and annealed the slab, and r²SCAN+rVV10 then chose among several forms. It carries a layer of SiC₃H₇Cl₂ from Si(nPr)Cl₃, held by Si–O bonds, in place of some of the face's H (Si(nPr)Cl₃ + H* → SiC₃H₇Cl₂* + HCl), with 3 in the cell, or 2.5 per nm². Learned potentials proposed that packing, and it's full by our own criterion. For each sort of loss up to three molecules were tried, from the half that the potential finds better held (or the nearest pairs, for a disulfide), and the easiest is given. A weaker one may go sooner, and the last ones later. For this record DFT relaxed all but the 49 held atoms of the slab's 141 (Hf₂₈Si₃C₉H₃₂O₆₃Cl₆), in a periodic cell of 11.05 by 10.82 Å at 92° (1.19 nm²) that is 32.5 Å high.", "dft": "Plane-wave PAW DFT in our DFT code, with a cutoff of 540 eV (around which the plane waves fade out), the Γ point alone, Gaussian smearing of 0.01 eV and a dipole correction. Each gas is one molecule in a box, at the same cutoff. Structures were converged on r²SCAN+rVV10's own forces, to 0.03 eV/Å unless a doubt says otherwise, by our optimiser, in which a learned potential only chooses the next point. Each energy is then a single point with a search for lower electronic states, magnetic ones included. The values in HSE06-D3(BJ), optB88-vdW, rev-vdW-DF2 and ωB97M-V are such single points on r²SCAN+rVV10's structures, and not those methods' own minima or saddles. VASP 6.6.1 repeated r²SCAN+rVV10's single points, with its own PAW datasets and a cutoff of 600 eV.", "search_for_reactions": "The sorts of reaction were chosen by rule, from the molecule's groups and the face's sites. Each was searched with the potential PET-MAD (PET-MAD-S 1.6, learned from r²SCAN without spin), with D3(BJ) added, from many conformers at a few sites of each kind, by climbing from half-made bonds and by driving them. DFT followed the likeliest paths of the likeliest sorts, going by their tops and by how firmly their products are held. A product is its own path's, and a lower one may lie at another site. A saddle has a negative curvature in DFT, and was followed down on both sides. No barrier was searched for between the layer and a path's own start. A lower path, or another reaction altogether, may exist.", "warnings": "The optimiser's points go through the program's interface for dynamics, which can warn of a trajectory's energy whenever the search jumps to an unrelated structure. A real change of electronic state at a given structure shows against its single point, and is then listed as a doubt.", "states": "All of these are r²SCAN+rVV10's, unless a key names another method. An atom's number is its place in the cell, and a bonded neighbour is any atom within about 1.3 times the sum of the covalent radii, which at a saddle can be a mere contact. Energies count from the surface before the step, with any arriving gas far away. An imaginary wavenumber is from DFT's curvature along a direction that the optimiser's model gave, so its size is a lower limit. A slab's gap and edges are those of the whole thin slab at its k-points, surface states and underside included, so they aren't the material's own. Where a molecule has no bound empty level, its LUMO is a state of its box. The dipole is the whole cell's, and is positive where its positive end is on top. Lists of vibrations hold the other atoms still, and so can give a smaller imaginary one. Positions are those of the molecule and the atoms that hold it, with the vacuum along +z."}, "known_errors": ["This method's transition states missed our check against measurements: r²SCAN+rVV10 put 18 of 19, mostly of small molecules on silicon and metals, lower against the gas than experiments do, and was off by 0.38 eV on average (76% of their mean size, or 3.7 decades in a rate at 250 °C), and rev-vdW-DF2 by 0.30 eV (59%). A second check judged r²SCAN+rVV10's mean errors by pass marks that we fixed beforehand. Its measurements are mostly of small molecules, and its desorptions mostly of weakly bound ones, near 200 K. The 55 free-energy barriers to desorption from metals were 22% off, mostly too high, which passes, but is no better than guessing one value for all (rev-vdW-DF2 was 30% off, mostly too low, and misses). Without Au and Ag r²SCAN+rVV10's error is 32%, which would miss. The 31 on bare oxides and graphite were 18% off, which passes (rev-vdW-DF2 was 29% off, and misses). The 20 prefactors of desorption were 1.5 decades off, mostly too high, which only just passes, but is no better than guessing one value for all. The 16 free-energy barriers to a first reaction on metals were 26% off, mostly too low, which misses (rev-vdW-DF2 was 26% off, mostly too low, and misses). The 14 free-energy barriers to a layer's decomposition on metals were 51% off, mostly too high, which misses, and is no better than guessing one value for all (rev-vdW-DF2 was 50% off, and misses). The worst was four times too high, in a perfect layer that left its fragments no free site, and 3 more layers gave no value. The 10 chances that a precursor reacts at a collision were 4.2 decades off, too high in 8, which misses, and is no better than guessing one value for all (rev-vdW-DF2 was 4.0 decades off, too high in 8, and misses). About half of those references are our estimates from the dose that saturates a face, whereas the calculation is for its best site. The 12 chances that H₂ or CH₄ reacts at a collision with a metal were 1.6 decades off, too high in 12, which passes (rev-vdW-DF2 was 1.0 decades off, too high in 10, and passes). The 43 full layers' densities were 27% off, which misses. On metals the outcome was right for 42 of 43 molecules that react on heating, and 18 of 27 that leave whole, which misses. Another 5 of its slowest cases hadn't ended. No rate was checked for a precursor of Mo, Ru or Hf, on a native oxide, or for any precursor on a layer.", "Outside the rates, energies are electronic ones, extrapolated to no smearing, with no zero-point, thermal or entropy terms and no spin–orbit coupling. They hold for this slab and coverage, and the slab's size wasn't varied for this case.", "The layer is one small, perfect patch, and its neighbours' rearranging adds noise to every energy. A molecule beside a gap, a step or an earlier loss may go much sooner. One that has made further bonds to the face or to its neighbours, which this layer leaves out, may go much later.", "These are calculated steps on ideal slabs, and no forecast of whether or where a film grows, even where the methods agree. A rule that we built on such steps called 22 of 50 published cases of selective deposition rightly (44%), where always saying “no selectivity” gets 25."], "doubts": ["This is one patch of 1.2 nm² of one glass, whose sites differ from each other and from other patches'.", "Some of these results are doubtful; see the notes after them."], "reactions": [{"sort": "leaving with a proton of the face's", "equation": "C₃H₇Cl₂OSi* + H* → C₃H₈Cl₂OSi", "reacting_bonds": {"where_the_path's_search_began": "with the proton of an OH bonded to two Hf, for the second molecule that was tried", "bonds_to_form": ["H95–O101"], "bonds_to_break": ["O94–H95"], "bonds_free_to_break_or_stay": ["Cl114–Hf71", "O101–Hf55"]}, "outcome": "One saddle was found on the path.", "values": [{"quantity": "energy of the highest saddle, from the surface before it", "eV": {"r²SCAN+rVV10": 1.13, "HSE06-D3(BJ)": 1.14, "optB88-vdW": 1.09, "rev-vdW-DF2": 1.08, "ωB97M-V": 1.21, "r²SCAN+rVV10 in VASP": 1.11}, "agreement": "The slab's 5 methods with dispersion agree on the sign, and span 0.13 eV, or 12% of r²SCAN+rVV10's value."}, {"quantity": "reaction energy with all the products on the surface, from the surface before it", "eV": {"r²SCAN+rVV10": 1.08, "HSE06-D3(BJ)": 1.09, "optB88-vdW": 1.02, "rev-vdW-DF2": 1.03, "ωB97M-V": 1.12, "r²SCAN+rVV10 in VASP": 1.07}, "agreement": "The slab's 5 methods with dispersion agree on the sign, and span 0.10 eV, or 9% of r²SCAN+rVV10's value."}, {"quantity": "reaction energy with the by-product in the gas, from the surface before it", "eV": {"r²SCAN+rVV10": 2.61, "HSE06-D3(BJ)": 2.68, "optB88-vdW": 2.67, "rev-vdW-DF2": 2.35, "ωB97M-V": 2.79, "r²SCAN+rVV10 in VASP": 2.64}, "agreement": "The slab's 5 methods with dispersion agree on the sign, and span 0.44 eV, or 17% of r²SCAN+rVV10's value."}, {"quantity": "desorption energy of the by-product, which includes the surface's relaxation afterwards, with no barrier searched for", "eV": {"r²SCAN+rVV10": 1.54, "HSE06-D3(BJ)": 1.59, "optB88-vdW": 1.64, "rev-vdW-DF2": 1.32, "ωB97M-V": 1.67, "r²SCAN+rVV10 in VASP": 1.57}, "agreement": "The slab's 5 methods with dispersion agree on the sign, and span 0.35 eV, or 23% of r²SCAN+rVV10's value."}], "states": [{"state": "the path's start", "is": "a minimum", "energy_eV": 0.08, "lengths_Å": {"H95–O101": 2.4, "O94–H95": 0.97, "Cl114–Hf71": 3.61, "O101–Hf55": 2.06}}, {"state": "the saddle", "is": "a saddle", "energy_eV": 1.13, "lengths_Å": {"H95–O101": 1.06, "O94–H95": 1.48, "Cl114–Hf71": 3.88, "O101–Hf55": 2.26}, "angles_deg": {"O94–H95–O101": 136, "Hf55–O101–H95": 80}, "imaginary_wavenumber_per_cm": 367, "bonded_neighbours_Å": {"Hf55": "O70 2.03, O81 2.05, O94 2.08, O72 2.18, O96 2.23, O51 2.24, O101 2.26, H95 2.32", "Hf71": "O98 2.01, O56 2.03, O80 2.06, O70 2.12, O67 2.19, O61 2.25", "O94": "Hf84 2.01, Hf55 2.08", "H95": "O101 1.06, Hf55 2.32", "O101": "H95 1.06, Si103 1.64, Hf55 2.26", "Cl114": "Si103 2.05"}, "bader_charges_e": {"Hf55": 2.71, "Hf71": 2.71, "O94": -1.31, "H95": 0.67, "O101": -1.53, "Cl114": -0.78}, "gap_eV": {"r²SCAN+rVV10": 4.27, "HSE06-D3(BJ)": 5.39}, "dipole_e_Å": 0.22}, {"state": "the path's end", "is": "a minimum", "energy_eV": 1.08, "lengths_Å": {"H95–O101": 0.98, "O94–H95": 2.02, "Cl114–Hf71": 3.82, "O101–Hf55": 2.33}, "bonded_neighbours_Å": {"Hf55": "O94 2.02, O70 2.04, O81 2.05, O72 2.21, O96 2.23, O51 2.28, O101 2.33", "Hf71": "O98 2.02, O56 2.02, O80 2.06, O70 2.12, O67 2.19, O61 2.25", "O94": "Hf84 1.99, Hf55 2.02", "H95": "O101 0.98", "O101": "H95 0.98, Si103 1.66, Hf55 2.33", "Cl114": "Si103 2.04"}, "bader_charges_e": {"Hf55": 2.7, "Hf71": 2.71, "O94": -1.29, "H95": 0.66, "O101": -1.49, "Cl114": -0.77}, "gap_eV": {"r²SCAN+rVV10": 4.27, "HSE06-D3(BJ)": 5.39}, "dipole_e_Å": 0.35}, {"state": "the surface after the step", "is": "a minimum", "bonded_neighbours_Å": {"Hf55": "O94 1.95, O81 2.00, O70 2.03, O72 2.20, O96 2.24, O51 2.26", "Hf71": "O98 1.99, O56 2.04, O80 2.06, O70 2.12, O67 2.18, O61 2.25", "O94": "Hf55 1.95, Hf84 2.02"}, "bader_charges_e": {"Hf55": 2.65, "Hf71": 2.71, "O94": -1.27}, "gap_eV": {"r²SCAN+rVV10": 4.25, "HSE06-D3(BJ)": 5.37}, "band_edges_from_the_vacuum_eV": {"r²SCAN+rVV10": {"highest_filled": -6.31, "lowest_empty": -2.06}, "HSE06-D3(BJ)": {"highest_filled": -7.02, "lowest_empty": -1.65}}, "dipole_e_Å": 0.05}, {"state": "the leaving gas", "is": "a molecule of SiC₃H₈OCl₂", "lengths_Å": {"H95–O101": 0.96}, "bonded_neighbours_Å": {"H95": "O101 0.96", "O101": "H95 0.96, Si103 1.62", "Cl114": "Si103 2.06"}, "bader_charges_e": {"H95": 0.61, "O101": -1.43, "Cl114": -0.79}, "homo_lumo_gap_eV": {"r²SCAN+rVV10": 7.32, "HSE06-D3(BJ)": 7.69}}], "vibrations_at_its_top": {"method": "r²SCAN+rVV10, harmonic, with imaginary wavenumbers written as negative", "moving_atoms": "C3H8Cl2O2Si", "zero_point_energy_less_the_reactants_eV": -0.09, "wavenumbers_per_cm": [3098, 3090, 3064, 3046, 3026, 3015, 3009, 2236, 1498, 1491, 1483, 1431, 1399, 1365, 1330, 1232, 1222, 1079, 1042, 1020, 962, 944, 907, 816, 780, 743, 671, 569, 515, 482, 432, 368, 311, 302, 265, 255, 227, 189, 187, 152, 125, 111, 84, 69, 54, 49, 28, -314]}, "positions_Å": {"the saddle": "Hf55 4.14 4.64 16.62; O56 6.75 6.89 13.46; O61 8.29 4.72 14.78; O67 7.98 8.76 14.81; O70 5.88 5.36 15.84; Hf71 7.44 6.71 15.36; O80 9.47 6.84 15.64; Hf84 2.04 6.79 15.42; O94 3.15 6.42 17.06; H95 4.04 6.30 18.24; O98 6.58 7.79 16.83; O101 4.78 5.61 18.56; Si103 5.90 5.45 19.74; C104 7.08 9.17 21.33; C105 7.15 7.94 20.44; C106 6.13 6.87 20.89; H107 7.26 8.92 22.38; H108 6.09 9.64 21.27; H109 7.82 9.92 21.03; H110 6.99 8.22 19.40; H111 8.15 7.50 20.48; H112 5.14 7.32 21.05; H113 6.43 6.45 21.85; Cl114 7.66 4.95 18.81; Cl115 5.32 3.79 20.81", "the surface after the step": "O51 3.86 2.85 15.24; Hf55 4.10 4.70 16.52; O56 6.74 6.89 13.47; O61 8.30 4.72 14.78; O67 7.98 8.76 14.81; O70 5.91 5.36 15.87; Hf71 7.46 6.72 15.37; O72 5.05 3.00 17.54; O80 9.49 6.83 15.64; O81 3.25 5.16 14.76; Hf84 2.04 6.80 15.42; O94 3.18 6.35 17.02; O96 2.28 3.61 17.25; O98 6.71 7.73 16.91"}}, {"sort": "loss of its tail with a proton of the face's", "equation": "C₃H₇Cl₂Si* + H* → C₃H₈ + Cl₂Si*", "reacting_bonds": {"where_the_path's_search_began": "with the proton of an OH bonded to two Hf, for the second molecule that was tried", "bonds_to_form": ["H97–C106"], "bonds_to_break": ["Si103–C106", "O72–H97"], "pairs_that_the_search_drew_together": ["Si103–O72"]}, "outcome": "One saddle was found on the path. Another proposed path has a saddle 0.16 eV lower in r²SCAN+rVV10, but was passed over, as its product was poorer or its other stages higher or not found.", "values": [{"quantity": "energy of the highest saddle, from the surface before it", "eV": {"r²SCAN+rVV10": 2.43, "HSE06-D3(BJ)": 2.53, "optB88-vdW": 2.28, "rev-vdW-DF2": 2.31, "ωB97M-V": 2.52, "r²SCAN+rVV10 in VASP": 2.44}, "agreement": "The slab's 5 methods with dispersion agree on the sign, and span 0.25 eV, or 10% of r²SCAN+rVV10's value."}, {"quantity": "reaction energy with all the products on the surface, from the surface before it", "eV": {"r²SCAN+rVV10": 0.14, "HSE06-D3(BJ)": 0.18, "optB88-vdW": 0.08, "rev-vdW-DF2": 0.15, "ωB97M-V": 0.16, "r²SCAN+rVV10 in VASP": 0.17}, "agreement": "The slab's 5 methods with dispersion agree on the sign, and span 0.10 eV, or 71% of r²SCAN+rVV10's value."}, {"quantity": "reaction energy with the by-product in the gas, from the surface before it", "eV": {"r²SCAN+rVV10": 0.56, "HSE06-D3(BJ)": 0.65, "optB88-vdW": 0.63, "rev-vdW-DF2": 0.54, "ωB97M-V": 0.64, "r²SCAN+rVV10 in VASP": 0.59}, "agreement": "The slab's 5 methods with dispersion agree on the sign, and span 0.11 eV, or 20% of r²SCAN+rVV10's value."}, {"quantity": "desorption energy of the by-product, which includes the surface's relaxation afterwards, with no barrier searched for", "eV": {"r²SCAN+rVV10": 0.41, "HSE06-D3(BJ)": 0.46, "optB88-vdW": 0.55, "rev-vdW-DF2": 0.38, "ωB97M-V": 0.48, "r²SCAN+rVV10 in VASP": 0.42}, "agreement": "The slab's 5 methods with dispersion agree on the sign, and span 0.17 eV, or 41% of r²SCAN+rVV10's value."}], "states": [{"state": "the saddle", "is": "a saddle", "energy_eV": 2.43, "lengths_Å": {"H97–C106": 1.13, "Si103–C106": 2.46, "O72–H97": 1.97, "Si103–O72": 3.2}, "angles_deg": {"Si103–C106–H97": 54, "O72–H97–C106": 152}, "imaginary_wavenumber_per_cm": 113, "bonded_neighbours_Å": {"O72": "Hf74 1.98, Hf55 2.02", "H97": "C106 1.13", "Si103": "O101 1.54, Cl115 1.99, Cl114 2.01", "C106": "H113 1.09, H112 1.10, H97 1.13, C105 1.53"}, "bader_charges_e": {"O72": -1.3, "H97": 0.06, "Si103": 3.03, "C106": -0.16}, "gap_eV": {"r²SCAN+rVV10": 3.58, "HSE06-D3(BJ)": 4.53}, "dipole_e_Å": 0.64, "other_bonds_since_the_reactants": "Hf71–Cl114 parted"}, {"state": "the path's end", "is": "a minimum", "energy_eV": 0.14, "lengths_Å": {"H97–C106": 1.09, "Si103–C106": 4.39, "O72–H97": 2.66, "Si103–O72": 3.95}, "bonded_neighbours_Å": {"O72": "Hf55 1.96, Hf74 1.97", "H97": "C106 1.09", "Si103": "O101 1.57, O98 1.69, Cl114 2.03, Cl115 2.04", "C106": "H97 1.09, H113 1.09, H112 1.09, C105 1.52"}, "bader_charges_e": {"O72": -1.29, "H97": 0.02, "Si103": 3.19, "C106": 0.03}, "gap_eV": {"r²SCAN+rVV10": 4.33, "HSE06-D3(BJ)": 5.45}, "dipole_e_Å": 0.24, "other_bonds_since_the_reactants": "Hf24–O51 and O98–Si103 formed, and O51–Hf55 and Hf71–Cl114 parted"}, {"state": "the surface after the step", "is": "a minimum", "lengths_Å": {"Si103–O72": 3.86}, "bonded_neighbours_Å": {"O72": "Hf55 1.95, Hf74 1.96", "Si103": "O101 1.57, O98 1.70, Cl115 2.03, Cl114 2.03"}, "bader_charges_e": {"O72": -1.28, "Si103": 3.19}, "gap_eV": {"r²SCAN+rVV10": 4.31, "HSE06-D3(BJ)": 5.42}, "band_edges_from_the_vacuum_eV": {"r²SCAN+rVV10": {"highest_filled": -6.15, "lowest_empty": -1.84}, "HSE06-D3(BJ)": {"highest_filled": -6.85, "lowest_empty": -1.43}}, "dipole_e_Å": 0.21, "other_bonds_since_the_reactants": "Hf24–O51 and O98–Si103 formed, and O51–Hf55 and Hf71–Cl114 parted"}]}], "rates": {"about": "Rates are by transition-state theory, from each named method's energies on r²SCAN+rVV10's structures, with a value for each temperature. The spread is the range of the methods' logarithms. rev-vdW-DF2 and optB88-vdW are close kin, so their agreement shows little. Gases are ideal, with their translation, rigid rotation, symmetry number and spin. Calculated vibrations are r²SCAN+rVV10's harmonic ones, of the whole molecule and of the surface's light atoms that it engages. A small imaginary one counts as real, and any under 50 cm⁻¹ is raised to that. Estimated vibrations come from a rule of ours, which turns a gas's rigid motions into soft vibrations and is fitted to calculated ones, so their prefactors are only typical ones. On 919 calculated states, most of them outside that fit, it misses the free energy's thermal part by 12% on average (about 13-fold in a rate at 280 °C), and by far more with bulky ligands, so it's shifted to match a like calculated state where there is one. Every site is taken to cover 0.2 nm², to match the calculated one, to ignore its neighbours and to trap each molecule that strikes it while it's empty. Desorption follows from that by detailed balance. “At once” marks a constant over kT/h, about 10¹³ s⁻¹, where this theory fails and no spread is given. A reaction's rate is how fast an unreacted site is converted for good, if that were its only reaction. A layer's group that leaves as a molecule counts as lost only once it's in the gas. Tunnelling, other conformers and a weakly bound molecule's free gliding are left out, so the spread isn't the whole error. These are single steps on an ideal face, and not rates of growth.", "celsius": [150, 250, 350, 450], "reactions": [{"equation": "C₃H₇Cl₂OSi* + H* → C₃H₈Cl₂OSi", "vibrations": "calculated", "over_its_transition_state": {"log10_prefactor_per_second_at_250_C": 12.6, "arrhenius_activation_energy_eV_at_250_C": {"r²SCAN+rVV10": 1.05, "rev-vdW-DF2": 1.0, "optB88-vdW": 1.01, "HSE06-D3(BJ)": 1.06, "ωB97M-V": 1.13}, "log10_rate_constant_per_second": {"r²SCAN+rVV10": [0.1, 2.5, 4.1, 5.3], "rev-vdW-DF2": [0.7, 3.0, 4.5, 5.6], "optB88-vdW": [0.5, 2.8, 4.4, 5.5], "HSE06-D3(BJ)": [-0.1, 2.4, 4.0, 5.2], "ωB97M-V": [-0.8, 1.7, 3.5, 4.7], "spread": [1.5, 1.3, 1.0, 0.9]}}, "log10_reverse_rate_constant_per_second": {"r²SCAN+rVV10": [12.9, 12.9, 12.8, 12.8], "rev-vdW-DF2": [12.9, 12.9, 12.8, 12.8], "optB88-vdW": [12.7, 12.7, 12.7, 12.7], "HSE06-D3(BJ)": [12.9, 12.8, 12.8, 12.8], "ωB97M-V": [12.4, 12.5, 12.5, 12.5], "spread": [0.5, 0.4, 0.3, 0.3]}, "desorption_of_its_by_product": {"log10_prefactor_per_second_at_250_C": 18.9, "arrhenius_activation_energy_eV_at_250_C": {"r²SCAN+rVV10": 1.44, "rev-vdW-DF2": 1.22, "optB88-vdW": 1.55, "HSE06-D3(BJ)": 1.49, "ωB97M-V": 1.57}, "log10_rate_constant_per_second": {"r²SCAN+rVV10": [1.7, 5.0, 7.2, 8.8], "rev-vdW-DF2": [4.3, 7.1, 9.0, 10.3], "optB88-vdW": [0.4, 4.0, 6.4, 8.1], "HSE06-D3(BJ)": [1.1, 4.5, 6.8, 8.4], "ωB97M-V": [0.2, 3.8, 6.2, 7.9], "spread": [4.1, 3.3, 2.8, 2.4]}}, "log10_rate_per_site_per_second_if_it_were_the_only_reaction": {"r²SCAN+rVV10": [-11.1, -5.4, -1.5, 1.3], "rev-vdW-DF2": [-7.9, -2.8, 0.6, 3.1], "optB88-vdW": [-11.7, -5.9, -1.9, 0.9], "HSE06-D3(BJ)": [-11.9, -6.0, -2.0, 0.8], "ωB97M-V": [-13.1, -7.0, -2.9, 0.1], "spread": [5.2, 4.2, 3.5, 3.0]}}, {"equation": "C₃H₇Cl₂Si* + H* → C₃H₈ + Cl₂Si*", "vibrations": "estimated", "over_its_transition_state": {"log10_prefactor_per_second_at_250_C": 12.6, "log10_rate_constant_per_second": {"r²SCAN+rVV10": [-15.4, -10.0, -6.4, -3.8], "rev-vdW-DF2": [-14.0, -8.9, -5.4, -2.9], "optB88-vdW": [-13.6, -8.6, -5.2, -2.8], "HSE06-D3(BJ)": [-16.6, -11.0, -7.2, -4.5], "ωB97M-V": [-16.4, -10.9, -7.1, -4.4], "spread": [3.0, 2.4, 2.0, 1.7]}}, "log10_rate_per_site_per_second_if_it_were_the_only_reaction": {"r²SCAN+rVV10": [-15.4, -10.0, -6.4, -3.8], "rev-vdW-DF2": [-14.0, -8.9, -5.4, -2.9], "optB88-vdW": [-13.6, -8.6, -5.2, -2.8], "HSE06-D3(BJ)": [-16.6, -11.0, -7.2, -4.5], "ωB97M-V": [-16.4, -10.9, -7.1, -4.4], "spread": [3.0, 2.4, 2.0, 1.7]}}]}, "notes_on_the_results": {"doubts": ["The layer is crowded, in that its weakest molecule gains 0.5 eV less than a lone one in r²SCAN+rVV10. Any one molecule's loss can relieve that, so a fast loss may only thin the layer."]}, "run_times": ["r²SCAN+rVV10 relaxation in our DFT code, with the learned potential PET-MAD choosing the steps, 3 runs (126 to 141 atoms): 67 to 71 s each on 16 vCPUs (AMD EPYC).", "r²SCAN+rVV10 single point in our DFT code, with a search for lower electronic states, 11 runs (126 to 141 atoms): 124 to 635 s each on 16 vCPUs (AMD EPYC, Intel Xeon).", "search for the step's paths with the learned potential PET-MAD and D3(BJ), 2 runs (141 atoms): 2,603 to 8,719 s each on 32 vCPUs (AMD EPYC, Intel Xeon).", "r²SCAN+rVV10 search for saddles and their ends in our DFT code, with the learned potential PET-MAD choosing the steps, 2 runs (141 atoms): 1,372 to 8,832 s each on 16 vCPUs (Intel Xeon).", "r²SCAN+rVV10 relaxation of a molecule in our DFT code, with the learned potential PET-MAD choosing the steps, 2 runs (11 to 15 atoms): 22 to 50 s each on 8 vCPUs (AMD EPYC, Intel Xeon).", "r²SCAN+rVV10 single point of a molecule in our DFT code, with a search for lower electronic states, 2 runs (11 to 15 atoms): 21 to 65 s each on 8 vCPUs (AMD EPYC, Intel Xeon).", "rev-vdW-DF2 single point of a molecule in our DFT code, with a search for lower electronic states, 2 runs (11 to 15 atoms): 25 to 52 s each on 8 vCPUs (AMD EPYC, Intel Xeon).", "optB88-vdW single point of a molecule in our DFT code, with a search for lower electronic states, 2 runs (11 to 15 atoms): 16 to 56 s each on 8 vCPUs (AMD EPYC).", "HSE06-D3(BJ) single point of a molecule in our DFT code, with a search for lower electronic states, 2 runs (11 to 15 atoms): 18 to 74 s each on 8 vCPUs (AMD EPYC).", "ωB97M-V single point of a molecule in our DFT code, with a search for lower electronic states, 2 runs (11 to 15 atoms): 48 to 125 s each on 8 vCPUs (AMD EPYC).", "rev-vdW-DF2 single point in our DFT code, with a search for lower electronic states (141 atoms): 66 s on 16 vCPUs (AMD EPYC).", "optB88-vdW single point in our DFT code, with a search for lower electronic states (141 atoms): 83 s on 16 vCPUs (AMD EPYC).", "HSE06-D3(BJ) single point in our DFT code, with a search for lower electronic states (141 atoms): 557 s on 16 vCPUs (AMD EPYC).", "ωB97M-V single point in our DFT code, with a search for lower electronic states (141 atoms): 2,594 s on 16 vCPUs (AMD EPYC).", "rev-vdW-DF2 single points on 3 structures in our DFT code, with a search for lower electronic states, 2 runs (141 atoms): 205 to 335 s each on 16 vCPUs (AMD EPYC, Intel Xeon).", "optB88-vdW single points on 3 structures in our DFT code, with a search for lower electronic states, 2 runs (141 atoms): 187 to 247 s each on 16 vCPUs (AMD EPYC, Intel Xeon).", "HSE06-D3(BJ) single points on 3 structures in our DFT code, with a search for lower electronic states, 2 runs (141 atoms): 2,033 to 2,330 s each on 16 vCPUs (AMD EPYC, Intel Xeon).", "ωB97M-V single points on 3 structures in our DFT code, with a search for lower electronic states, 2 runs (141 atoms): 12,214 to 17,347 s each on 16 vCPUs (Intel Xeon).", "r²SCAN+rVV10 force constants by finite differences in our DFT code, 7 runs (126 to 141 atoms): 198 to 2,310 s each on 16 vCPUs (AMD EPYC, Intel Xeon).", "r²SCAN+rVV10 force constants by finite differences in our DFT code (15 atoms): 2,184 s on 8 vCPUs (Intel Xeon)."]}